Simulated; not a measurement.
{"subject": "Segregation of As in place of Si, at charge +1, to the Σ5 (210)[001] symmetric tilt boundary of Si (diamond)", "series": ["Guests in place of Si at the Σ5 (210)[001] symmetric tilt boundary of Si (diamond), in which the guest or its charge changes", "As in place of Si, at charge +1, at the grain boundaries of Si (diamond), in which the boundary changes"], "method": "Plane-wave PAW r²SCAN, at a cutoff of 390 eV, with no spin–orbit coupling, zero-point energy or entropy. The periodic cell has 144 sites and one guest for every 0.99 nm² of the boundary, 10.2 Å from its images. Its size is fixed, and its second boundary is 14.6 Å away. The learned potential PET-MAD proposed forms at the boundary from 40 starts, and another from 70 more. r²SCAN relaxed 7 of those forms, mostly the likeliest to be lowest, and then 9 distortions of its lowest. The perfect crystal, in a cell of 216 sites, was searched likewise. Throughout, the perfect crystal included, the guest replaces one Si atom. It may prefer another sort of site, which isn't compared here. A guest beside a vacancy wasn't tried, and a large one may lie lower there. Relaxations ran to 0.015 eV/Å, looser than the program's default, on 5 k-points with a Gaussian smearing of 0.01 eV. Each energy is a single point, with a search for lower electronic states, extrapolated to no smearing. The other cells' meshes are about as dense. The other methods are such single points on r²SCAN's lowest structures, scaled to their own volume of Si: HSE06 (300 eV, lengths × 0.999), DD-PBE0 (300 eV, lengths × 1.0024) and PBEsol (300 eV, lengths × 0.9978). DD-PBE0 is the dielectric-dependent hybrid, with 8.5% of exact exchange, from r²SCAN's ε∞ of the crystal. The hybrids' search is the program's lighter one, without its test of stability. The cell's charge is fixed, on a uniform background. No energy or level is corrected for its images, whose effect only partly cancels between sites, and the boundary has no space charge of its own. Levels are one-electron energies, averaged over the k-points and counted from the perfect crystal's valence edge in the same method. Up to four near the gap are listed, if they lie in it or have a fifth of their weight near the guest. Neighbours are an element's atoms up to 1.25 times as far as its nearest. A Bader charge is left out where the program warned that the basins are ill-defined. A segregation energy is a form's energy less that of the guest's lowest form in the perfect crystal, so a negative one means that the boundary binds it. For that, the perfect crystal's form was copied to places in the middle of a grain of the same cell and relaxed there, and their mean is the zero. The other methods take one copy, and are corrected by how far that lies from the mean in r²SCAN. Whether the guest would dissolve or precipitate isn't tested.", "known_errors": "In our tests on 11 cases in semiconductors, twice the area moved the lowest segregation energy by 0.02 eV on average (5% of the mean size, and at most 0.15 eV). Harder searches on other potentials found a form over 0.05 eV lower, in the bulk or at the boundary, in none of 20 random cases.", "lab_check": "Too few measurements could be compared to pass or fail our segregation energies in semiconductors. The mean error of r²SCAN was 0.62 eV for 3 enthalpies in polycrystalline Si (52% of their size, with all of ours too weakly bound). The median of three of our higher-energy boundaries stood for a polycrystal.", "clean_boundary": {"method": "r²SCAN", "crystal": "diamond", "sigma": 5, "disorientation_deg": 36.87, "energy_J_m2": 0.424, "excess_volume_A": 0.03, "work_of_separation_J_m2": 2.96, "roomiest_hole_radius_A": 2.53, "roomiest_hole_radius_in_the_bulk_A": 2.36, "repeat_in_coincidence_cells": 1, "found_by": "A search of 1,396 trials on interatomic potentials, ranked by the learned PET-MAD, varied the grains' slide, the boundary's number of atoms and its repeat, at the crystal's composition. r²SCAN relaxed the lowest candidates, and this is the lowest of those that ended soundly, or the simplest that ties with it."}, "gap_of_the_perfect_crystal_eV": {"r²SCAN": 0.77, "HSE06": 1.13, "DD-PBE0": 0.99, "PBEsol": 0.47}, "in_the_perfect_crystal": [{"form": "in place of Si", "r²SCAN": {"site_without_the_guest": {"neighbours": "4 Si at a mean 2.36 Å", "Voronoi_volume_A3": 20.2}, "guest_to_neighbours_A": {"Si": [2.42, 2.42, 2.42, 2.42]}, "guest_Voronoi_volume_A3": 21.5, "largest_move_of_the_host_A": 0.07, "guest_Bader_charge_e": -1.21, "levels": []}}], "in_a_grains_middle": [{"form": "in place of Si", "r²SCAN": {"site_without_the_guest": {"neighbours": "4 Si at a mean 2.36 Å", "Voronoi_volume_A3": 20.1}, "guest_to_neighbours_A": {"Si": [2.42, 2.42, 2.42, 2.43]}, "guest_Voronoi_volume_A3": 21.4, "largest_move_of_the_host_A": 0.07, "guest_Bader_charge_e": -1.2, "levels": [], "copies_from_their_mean_eV": [0.0, 0.0, 0.0, 0.0, 0.0, 0.0]}, "HSE06": {"levels": []}}], "at_the_boundary": [{"form": "in place of Si, 0.8 Å from the plane", "such_places_per_nm2": 6.04, "r²SCAN": {"site_without_the_guest": {"neighbours": "4 Si at a mean 2.35 Å", "Voronoi_volume_A3": 20.2}, "guest_to_neighbours_A": {"Si": [2.38, 2.39, 2.44, 2.47]}, "guest_Voronoi_volume_A3": 21.4, "largest_move_of_the_host_A": 0.07, "levels": [], "segregation_energy_eV": -0.14}, "HSE06": {"levels": []}}, {"form": "in place of Si, on the plane", "such_places_per_nm2": 3.02, "r²SCAN": {"site_without_the_guest": {"neighbours": "4 Si at a mean 2.37 Å", "Voronoi_volume_A3": 20.4}, "guest_to_neighbours_A": {"Si": [2.4, 2.4, 2.47, 2.47]}, "guest_Voronoi_volume_A3": 21.8, "largest_move_of_the_host_A": 0.07, "levels": [], "segregation_energy_eV": -0.08}}, {"form": "in place of Si, 2.6 Å from the plane (the tightest site)", "such_places_per_nm2": 6.04, "r²SCAN": {"site_without_the_guest": {"neighbours": "4 Si at a mean 2.34 Å", "Voronoi_volume_A3": 19.5}, "guest_to_neighbours_A": {"Si": [2.38, 2.38, 2.41, 2.43]}, "guest_Voronoi_volume_A3": 20.6, "largest_move_of_the_host_A": 0.07, "levels": [], "segregation_energy_eV": -0.06}}, {"form": "in place of Si, 1.9 Å from the plane", "such_places_per_nm2": 6.04, "r²SCAN": {"site_without_the_guest": {"neighbours": "4 Si at a mean 2.34 Å", "Voronoi_volume_A3": 20.2}, "guest_to_neighbours_A": {"Si": [2.4, 2.4, 2.41, 2.42]}, "guest_Voronoi_volume_A3": 21.5, "largest_move_of_the_host_A": 0.07, "levels": [], "segregation_energy_eV": -0.02}}, {"form": "in place of Si, 3.0 Å from the plane", "such_places_per_nm2": 6.04, "r²SCAN": {"site_without_the_guest": {"neighbours": "4 Si at a mean 2.38 Å", "Voronoi_volume_A3": 20.5}, "guest_to_neighbours_A": {"Si": [2.43, 2.44, 2.44, 2.51]}, "guest_Voronoi_volume_A3": 21.9, "largest_move_of_the_host_A": 0.09, "levels": [{"eV": 0.87, "filling": 0.0, "share_on_the_guest": 0.04, "share_within_3.2_A": 0.23}], "segregation_energy_eV": 0.01}}, {"form": "in place of Si, 3.6 Å from the plane", "such_places_per_nm2": 6.04, "r²SCAN": {"site_without_the_guest": {"neighbours": "4 Si at a mean 2.36 Å", "Voronoi_volume_A3": 20.3}, "guest_to_neighbours_A": {"Si": [2.42, 2.43, 2.43, 2.43]}, "guest_Voronoi_volume_A3": 21.6, "largest_move_of_the_host_A": 0.07, "levels": [], "segregation_energy_eV": 0.02}}, {"form": "in place of Si, 1.1 Å from the plane (the roomiest site)", "such_places_per_nm2": 6.04, "r²SCAN": {"site_without_the_guest": {"neighbours": "4 Si at a mean 2.37 Å", "Voronoi_volume_A3": 21.0}, "guest_to_neighbours_A": {"Si": [2.39, 2.39, 2.49, 2.5]}, "guest_Voronoi_volume_A3": 22.4, "largest_move_of_the_host_A": 0.09, "levels": [{"eV": 0.86, "filling": 0.0, "share_on_the_guest": 0.05, "share_within_3.2_A": 0.26}], "segregation_energy_eV": 0.04}}], "lowest_form": {"segregation_energy_eV": {"r²SCAN": -0.14, "HSE06": -0.13, "DD-PBE0": -0.13, "PBEsol": -0.12}, "agreement": "The methods agree on the sign. In r²SCAN, HSE06, DD-PBE0 and PBEsol the boundary binds the guest. They span 0.02 eV, or 14% of the largest."}, "structure": {"about": "The lowest form at the boundary, relaxed in r²SCAN, in Å, from the guest outwards. The boundary is normal to z.", "cell": [[8.166, 6.087, 0.0], [-8.166, 6.087, 0.0], [0.0, 0.0, 29.277]], "atoms": "As 0.00 0.00 0.00; Si 1.33 0.63 -1.87; Si -1.38 -1.93 -0.35; Si 1.86 0.01 1.58; Si -1.87 1.41 0.79; Si 0.52 0.63 3.37; Si -2.29 -1.89 1.89; Si -0.83 2.40 2.64; Si 2.70 -1.27 -2.20; Si -2.77 -1.24 -2.21; Si 2.66 2.41 -1.09; Si -0.09 1.22 -3.61; Si -2.79 2.39 -1.12; Si -0.05 -3.69 -1.10; Si -3.64 -0.02 1.53; Si 3.65 1.38 0.76; Si -0.87 -1.25 3.74; Si 3.16 -1.91 1.87; Si -1.43 -0.65 -4.08; Si 1.33 -3.05 -2.90; Si -1.39 3.05 -2.89; Si 1.37 4.20 -0.35; Si 4.11 -1.89 -0.34; Si -4.17 0.63 -1.82; Si 0.44 4.20 1.88; Si 0.91 -4.72 0.77; Si 1.87 -3.70 2.64; Si -0.05 -2.44 -4.73; Si -0.03 4.86 -2.19; Si 0.49 -3.05 4.43; Si 5.45 -0.01 0.00; Si -5.45 -0.01 0.00; Si 1.89 1.22 5.14; Si 4.02 -0.64 -4.08; Si -2.25 3.04 4.42; Si 4.60 2.39 2.64; Si 4.05 3.03 -2.89; Si 1.32 1.83 -5.39; Si -4.92 0.63 3.36; Si 4.57 -1.23 3.72; Si -2.20 -0.64 5.61; Si 3.21 3.05 4.42; Si -3.56 1.22 5.14; Si 2.66 -0.04 -5.92; Si 3.24 -0.65 5.61; Si 2.67 3.65 -4.72; Si -2.79 -0.03 -5.92; Si -2.77 3.64 -4.72; Si 5.37 1.22 -3.61; Si -5.52 1.22 -3.62; Si 5.98 0.63 3.35; Si 1.29 -1.84 -6.57; Si 1.87 -2.44 6.25; Si 6.73 0.64 -1.82; Si -1.41 -4.25 -5.40; Si -4.13 1.83 -5.40; Si -0.83 -4.87 5.14; Si 0.49 1.83 6.92; Si -0.86 3.65 6.24; Si 7.26 -0.01 1.53; Si -6.32 -1.24 3.73; Si -0.85 -0.04 7.45; Si -3.58 -2.44 6.25; Si -0.06 2.44 -7.20; Si 0.52 5.44 5.61; Si -1.41 0.58 -7.73; Si -1.43 4.25 -6.56; Si -4.15 -1.84 -6.56; Si -6.88 -0.64 -4.08; Si 0.52 -1.84 8.09; Si -2.23 -4.25 6.93; Si -0.05 -1.23 -8.41; Si 2.66 -3.64 -7.21; Si -2.78 -3.64 -7.21; Si -4.95 1.83 6.93; Si 4.04 0.58 -7.73; Si 4.60 -0.03 7.44; Si 1.87 2.44 8.73; Si -2.20 4.25 8.09; Si -0.85 -3.64 8.74; Si -2.23 0.58 9.26; Si 1.29 3.05 -9.04; Si -4.93 -1.84 8.09; Si -1.43 -3.03 -9.05; Si -6.29 -0.03 7.44; Si -3.57 2.44 8.74; Si 3.22 0.58 9.26; Si 2.64 1.19 -9.51; Si -2.80 1.19 -9.51; Si 8.11 -0.03 -5.92; Si 5.39 -1.24 -8.41; Si -5.50 -1.24 -8.40; Si 1.87 -1.24 9.93; Si 1.33 -0.63 -10.23; Si -6.85 0.58 -7.73; Si 4.01 -3.03 -9.05; Si -3.58 -1.24 9.93; Si -0.08 -4.90 -9.51; Si 0.50 -5.51 9.26; Si 0.52 3.05 10.57; Si -4.11 -0.63 -10.23; Si -0.86 4.85 9.93; Si -0.83 1.19 11.04; Si -2.20 -3.03 10.57; Si 3.25 -3.03 10.57; Si 2.68 -2.44 -10.93; Si -0.04 3.65 -10.92; Si -1.44 1.78 -11.29; Si -2.76 -2.44 -10.93; Si 0.48 -0.63 11.76; Si -0.07 0.01 -12.01; Si 4.61 1.19 11.04; Si 4.01 1.78 -11.30; Si 1.28 -4.31 -11.30; Si 6.77 -0.63 -10.23; Si -0.87 -2.44 12.45; Si -6.28 1.19 11.04; Si -4.96 -0.63 11.76; Si -1.34 -1.79 -12.77; Si 1.85 3.65 12.45; Si -2.19 1.78 12.82; Si 5.38 0.01 -12.01; Si 5.93 -0.63 11.76; Si -5.51 0.01 -12.01; Si 3.25 1.78 12.82; Si 4.57 -2.44 12.45; Si 4.11 -1.79 -12.77; Si 0.53 -4.31 12.82; Si 1.38 4.30 -12.77; Si 2.72 2.42 -13.12; Si -2.73 2.42 -13.12; Si -0.01 -3.67 -13.12; Si 1.88 0.01 13.54; Si 0.91 1.04 -13.88; Si -3.57 0.01 13.54; Si -2.29 -1.79 14.29; Si -4.54 1.04 -13.88; Si 3.15 -1.79 14.29; Si -0.90 2.42 -14.63; Si 0.43 4.30 14.29; Si 1.82 -3.67 -14.63; Si 6.35 1.04 -13.88; Si 7.32 0.01 13.54; Si 4.54 2.42 -14.63"}, "run_times": ["relaxations with the learned potential PET-MAD, which propose the guest's sites, 2 runs (144 to 216 atoms): 64 to 95 s each on 16 vCPUs (AMD EPYC).", "r²SCAN relaxation, 29 runs (144 to 216 atoms): 60 to 207 s each on 8 vCPUs (AMD EPYC).", "drawing starts for a learned potential, 2 runs (144 to 216 atoms): 3 s each on 4 vCPUs (AMD EPYC).", "relaxations with a learned potential, and not DFT, 2 runs (144 to 216 atoms): 2 to 4 s each on one shared H100.", "r²SCAN single point, with a search for lower electronic states, in the DFT code, 2 runs (216 atoms): 13 to 22 s each on one H200.", "r²SCAN single point, with a search for lower electronic states, in the DFT code, 14 runs (144 atoms): 184 to 279 s each on 8 vCPUs (AMD EPYC).", "r²SCAN band edges of the perfect crystal (2 atoms): 3 s on 16 vCPUs (AMD EPYC).", "HSE06 stresses of the perfect crystal, for its lattice, in the DFT code (2 atoms): 7 s on 16 vCPUs (AMD EPYC).", "HSE06 single point, with a search for lower electronic states, in the DFT code, 3 runs (144 atoms): 18 to 23 s each on one H200.", "HSE06 band edges of the perfect crystal (2 atoms): 5 s on 16 vCPUs (AMD EPYC).", "r²SCAN electronic permittivity of the perfect crystal (2 atoms): 3 s on 16 vCPUs (AMD EPYC).", "DD-PBE0 stresses of the perfect crystal, for its lattice, in the DFT code (2 atoms): 12 s on 16 vCPUs (AMD EPYC).", "DD-PBE0 single point, with a search for lower electronic states, in the DFT code, 2 runs (144 atoms): 16 to 18 s each on one H200.", "DD-PBE0 band edges of the perfect crystal (2 atoms): 5 s on 16 vCPUs (AMD EPYC).", "PBEsol stresses of the perfect crystal, for its lattice, in the DFT code (2 atoms): 3 s on 16 vCPUs (AMD EPYC).", "PBEsol single point, with a search for lower electronic states, in the DFT code, 3 runs (144 atoms): 110 to 138 s each on 8 vCPUs (AMD EPYC).", "PBEsol band edges of the perfect crystal (2 atoms): 3 s on 16 vCPUs (AMD EPYC).", "DD-PBE0 single point, with a search for lower electronic states, in the DFT code (144 atoms): 24 s on one H100."]}